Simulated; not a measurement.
{"formula": "K2Sc2PaS6", "space_group": "C2/m", "property": "Bader charges", "method": {"name": "r²SCAN+rVV10, with Bader's analysis of the density", "program": "our DFT code", "known_error": "In our tests on over 100 crystals, our DFT code's and VASP's mean charges of an element differed by 0.01 e in the median, and by about 0.3 e at most, in perchlorates, where our DFT code's match a calculation with all the electrons."}, "notes": ["A Bader charge is not an oxidation state: in a salt it's usually smaller, and in an alloy it also counts how the atoms share the space.", "Our own script averages the atoms' charges, and gives any maximum of the density on a bond between two like atoms of a non-metal or metalloid to those atoms.", "The values leave out spin–orbit coupling.", "The remaining notes are on the crystal's structure and ground state.", "Few compounds of Pa have been made, so a missing competing phase is likelier than usual.", "A partly filled 5f shell has several states in r²SCAN, and a calculation can end in one that is up to 0.1 eV per atom above the lowest, with another gap and another ranking of the magnetic orders.", "r²SCAN puts the filled 5f levels of protactinium too high and the empty ones too low, so the real gap may be much wider than r²SCAN's.", "The ground state's two gaps alone don't show whether spin–orbit coupling has inverted the bands.", "With spin–orbit coupling a gap in r²SCAN+rVV10 is usually too narrow, unless the bands are inverted, so it needn't be nearer the real one than the gap without.", "r²SCAN+rVV10 can choose the wrong magnetic order, or give one to a crystal that really has none."], "caution": "The crystal's structure or ground state is in some doubt; see the notes after the results.", "values": {"mean_charges_e": {"K": 0.82, "Sc": 1.88, "Pa": 2.24, "S": -1.27}, "mean_basin_volumes_Å3": {"K": 21.6, "Sc": 10.3, "Pa": 19.8, "S": 32.5}}, "structure": {"cell": {"a": 6.657, "b": 11.61, "c": 7.717, "beta": 106.7}, "sites": [["K", "4g", 0, 0.1657, 0], ["Sc", "4h", 0, 0.3334, 0.5], ["Pa", "2c", 0, 0, 0.5], ["S", "4i", 0.2815, 0, 0.3056], ["S", "8j", 0.2358, 0.1732, 0.6935]], "relaxed_in": "r²SCAN+rVV10", "starting_structure": "a calculated one from the Alexandria database"}, "ground_state": {"method": "r²SCAN+rVV10", "program": "our DFT code", "energy_above_hull_meV_per_atom": 19, "magnetic_order": "ferromagnetic", "kind_of_order_is_decided_in_this_method": false}, "notes_on_the_results": {"notes": ["The basins leave out 3% of the cell, where the density is under 0.001 electrons per bohr³.", "The remaining notes are on the crystal's structure and ground state.", "The ground state's moments on protactinium are the spins alone, without the orbital moments that spin–orbit coupling brings. The real moments on protactinium, and their order, may be quite different, or they may vanish.", "The magnetic order is undecided, since the lowest states are too close to rank with confidence."]}, "run_times": {"this_property": ["Our DFT code, r²SCAN+rVV10 single point with Bader charges (11 atoms, 160 k-points, spin-polarised): 23 s on 16 vCPUs (AMD EPYC)."]}}